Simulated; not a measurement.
{"formula": "C26H26N2S4", "space_group": "P1", "property": "Bader charges", "method": {"name": "r²SCAN+rVV10, with Bader's analysis of the density", "program": "our DFT code", "known_error": "In our tests on over 100 crystals, our DFT code's and VASP's mean charges of an element differed by 0.01 e in the median, and by about 0.3 e at most, in perchlorates, where our DFT code's match a calculation with all the electrons."}, "notes": ["Sites are numbered by element in the order of the structure's list, and are given only where an element's atoms differ by 0.05 e or more.", "A Bader charge is not an oxidation state: in a salt it's usually smaller, and in an alloy it also counts how the atoms share the space.", "Our own script averages the atoms' charges, and gives any maximum of the density on a bond between two like atoms of a non-metal or metalloid to those atoms."], "caution": "The crystal's structure or ground state is in some doubt; see the notes after the results.", "structure": {"cell": {"a": 5.881, "b": 6.525, "c": 15.537, "alpha": 88.49, "beta": 82.75, "gamma": 77.51}, "sites": [["C", "1a", 0, 0, 0], ["C", "1a", 0.0045, 0.7056, 0.2767], ["C", "1a", 0.0383, 0.4547, 0.1305], ["C", "1a", 0.2032, 0.6773, 0.2152], ["C", "1a", 0.2166, 0.6458, 0.7403], ["C", "1a", 0.2168, 0.9613, 0.4585], ["C", "1a", 0.2202, 0.5522, 0.1428], ["C", "1a", 0.2649, 0.4424, 0.7191], ["C", "1a", 0.2906, 0.5985, 0.4197], ["C", "1a", 0.3782, 0.6898, 0.8005], ["C", "1a", 0.4088, 0.8358, 0.5044], ["C", "1a", 0.4512, 0.6332, 0.4824], ["C", "1a", 0.4621, 0.324, 0.7648], ["C", "1a", 0.5488, 0.2207, 0.9822], ["C", "1a", 0.5867, 0.078, 0.0496], ["C", "1a", 0.7027, 0.4443, 0.8631], ["C", "1a", 0.7268, 0.635, 0.9134], ["C", "1a", 0.7366, 0.2592, 0.9246], ["C", "1a", 0.7469, 0.6561, 0.5866], ["C", "1a", 0.8128, 0.9694, 0.0596], ["C", "1a", 0.8219, 0.6098, 0.2635], ["C", "1a", 0.8382, 0.4851, 0.1907], ["C", "1a", 0.9017, 0.0744, 0.3279], ["C", "1a", 0.9263, 0.6156, 0.6355], ["C", "1a", 0.9619, 0.1443, 0.933], ["C", "1a", 0.9818, 0.8461, 0.3546], ["H", "1a", 0.0505, 0.3559, 0.0744], ["H", "1a", 0.0516, 1.0014, 0.5031], ["H", "1a", 0.1089, 0.1744, 0.8884], ["H", "1a", 0.1764, 0.913, 0.0067], ["H", "1a", 0.1468, 0.5292, 0.4524], ["H", "1a", 0.2554, 0.1083, 0.4312], ["H", "1a", 0.2893, 0.7919, 0.8548], ["H", "1a", 0.3451, 0.7528, 0.2253], ["H", "1a", 0.3763, 0.5301, 0.0958], ["H", "1a", 0.3773, 0.4951, 0.3653], ["H", "1a", 0.3739, 0.3088, 0.9743], ["H", "1a", 0.4302, 0.1771, 0.7949], ["H", "1a", 0.4393, 0.0534, 0.0953], ["H", "1a", 0.512, 0.7659, 0.7646], ["H", "1a", 0.5883, 0.669, 0.9682], ["H", "1a", 0.6261, 0.2826, 0.7196], ["H", "1a", 0.7212, 0.7752, 0.8732], ["H", "1a", 0.6661, 0.6347, 0.3108], ["H", "1a", 0.6963, 0.4091, 0.1814], ["H", "1a", 0.7402, 0.0926, 0.298], ["H", "1a", 0.8457, 0.4145, 0.8088], ["H", "1a", 0.8947, 0.6005, 0.9395], ["H", "1a", 0.8429, 0.8597, 0.1125], ["H", "1a", 0.8458, 0.8054, 0.4038], ["H", "1a", 0.8678, 0.1814, 0.3832], ["H", "1a", 1.0346, 0.1206, 0.2803], ["N", "1a", 0.2063, 0.8144, 0.3892], ["N", "1a", 0.4749, 0.4772, 0.8311], ["S", "1a", 0.1048, 0.3623, 0.6446], ["S", "1a", 0.5751, 0.9123, 0.5772], ["S", "1a", 0.6718, 0.4593, 0.5271], ["S", "1a", 0.9964, 0.8161, 0.6945]], "relaxed_in": "r²SCAN+rVV10", "starting_structure": "a measured one from the Crystallography Open Database"}, "values": {"mean_charges_e": {"C": 0.01, "H": 0.03, "N": -1.04, "S": 0.22}, "charges_of_unlike_sites_e": {"C1": -0.05, "C2": -0.04, "C3": -0.05, "C4": -0.06, "C5": -0.18, "C6": 0.36, "C7": -0.05, "C8": -0.18, "C9": 0.36, "C10": 0.37, "C11": -0.18, "C12": -0.19, "C13": 0.36, "C14": -0.06, "C15": -0.05, "C16": 0.4, "C17": -0.02, "C18": -0.04, "C19": -0.28, "C20": -0.03, "C21": -0.06, "C22": -0.04, "C23": -0.02, "C24": -0.28, "C25": -0.06, "C26": 0.39, "H1": 0.05, "H2": 0.03, "H3": 0.03, "H4": 0.04, "H5": 0.03, "H6": 0.03, "H7": 0.04, "H8": 0.06, "H9": 0.05, "H10": 0.03, "H11": 0.06, "H12": 0.02, "H13": 0.04, "H14": 0.03, "H15": 0.01, "H16": 0.03, "H17": 0.02, "H18": 0.05, "H19": 0.05, "H20": 0.02, "H21": 0.01, "H22": 0.03, "H23": 0.07, "H24": 0.0, "H25": 0.01, "H26": 0.03}, "mean_basin_volumes_Å3": {"C": 10.0, "H": 6.8, "N": 11.2, "S": 25.3}}, "ground_state": {"method": "r²SCAN+rVV10", "program": "our DFT code", "energy_above_hull_meV_per_atom": 204, "magnetic_order": "none"}, "notes_on_the_results": {"notes": ["The basins leave out 3% of the cell, where the density is under 0.001 electrons per bohr³.", "The remaining notes are on the crystal's structure and ground state.", "In our tests on crystals of molecules, so narrow a gap in r²SCAN+rVV10 was typically 25 to 40% narrower than HSE06's, which may itself be too narrow."]}, "run_times": {"this_property": ["Our DFT code, r²SCAN+rVV10 single point with Bader charges (58 atoms, 72 k-points): 37 s on 16 vCPUs (AMD EPYC)."]}}